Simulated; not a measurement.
{"formula": "Na3USn2Se6", "space_group": "C2/m", "property": "effective masses", "method": {"name": "r²SCAN+rVV10 without spin–orbit coupling or phonons, as the bare bands' conductivity masses, averaged over each edge's carriers at 300 K", "program": "The DFT code and BoltzTraP2 26.3.1"}, "notes": ["A carrier's mass is the harmonic mean over directions.", "The distance to the next band is the least at one k-point, among the states within 0.1 eV of the edge.", "The masses are averaged over magnetic domains.", "The moments are held in their order, which a real crystal may have lost at 300 K. Another order, even of nearly the same energy, can halve or double a heavy mass.", "In reality an actinide's 5f bands are much changed by spin–orbit coupling and by correlation, which are left out, so the figures for any edge that is made of them are only a rough guide.", "The remaining notes are on the crystal's structure and ground state.", "A partly filled 5f shell has several states in r²SCAN, and a calculation can end in one that is up to 0.1 eV per atom above the lowest, with another gap and another ranking of the magnetic orders.", "The ground state's moments on uranium are the spins alone, without the orbital moments that spin–orbit coupling brings. The real moments on uranium, and their order, may be quite different, or they may vanish.", "r²SCAN puts the filled 5f levels of uranium too high and the empty ones too low, so the real gap may be much wider than r²SCAN's.", "r²SCAN+rVV10 can choose the wrong magnetic order, or give one to a crystal that really has none."], "caution": "Some of these results are doubtful; see the notes after them.", "values": {"electron_mass_mₑ": 12, "electron_masses_by_direction_mₑ": {"along b": 8.7, "at 14° from [10−1]": 10, "at 15° from [101]": 22}, "electron_density_of_states_mass_mₑ": 10, "effective_density_of_conduction_states_at_300_K_per_cm3": 8e+20, "distance_to_the_next_conduction_band_of_its_spin_eV": 0.01, "hole_mass_mₑ": 0.9, "hole_masses_by_direction_mₑ": {"along a": 0.6, "along b": 0.63, "normal to the ab plane": 12}, "hole_density_of_states_mass_mₑ": 2.3, "effective_density_of_valence_states_at_300_K_per_cm3": 9e+19, "distance_to_the_next_valence_band_of_its_spin_eV": 0.01}, "structure": {"cell": {"a": 7.346, "b": 12.732, "c": 7.123, "beta": 110.23}, "sites": [["Na", "2a", 0, 0, 0], ["Na", "4g", 0, 0.3261, 0], ["U", "2d", 0, 0.5, 0.5], ["Sn", "4h", 0, 0.1652, 0.5], ["Se", "4i", 0.2655, 0, 0.7317], ["Se", "8j", 0.2343, 0.3436, 0.7337]], "relaxed_in": "r²SCAN+rVV10", "starting_structure": "a calculated one from the Alexandria database"}, "ground_state": {"method": "r²SCAN+rVV10", "program": "dft", "energy_above_hull_meV_per_atom": 10, "magnetic_order": "antiferromagnetic"}, "notes_on_the_results": {"notes": ["The gap of these bands, 0.69 eV, is well under HSE06's, 1.18, so their edges may be other states than the real ones, or have other shapes.", "The magnetic cell is twice as large as the crystal's primitive cell. That folds the bands, so the next band can be the same one, brought from another wavevector.", "The remaining notes are on the crystal's structure and ground state.", "The ground state's band edges weren't searched for again with spin–orbit coupling, so its gap with that may be too wide."], "on_the_method": {"known_error": "We have no test on magnets or on bands as narrow as its electrons', whose masses depend strongly on the functional, and whose real carriers often hop as small polarons."}}, "run_times": {"this_property": ["r²SCAN+rVV10 single point with band energies, 5 runs (24 atoms, 80 k-points, spin-polarised): from 1.9 min (bands at 56 k-points) to 5.2 min (bands at 320 k-points) on 16 vCPUs (Intel Xeon), summing to 18 min.", "BoltzTraP2, band interpolation and Boltzmann transport (24 atoms, 18 bands, 570 irreducible k-points): 7 s on 4 vCPUs (AMD EPYC).", "Together these used 4.8 vCPU-hours."]}}